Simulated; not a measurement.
{"formula": "Rh2TiGe", "space_group": "I4/mmm", "property": "orbital make-up of the electronic states", "method": {"name": "r²SCAN, with Löwdin's projections of the states", "program": "our DFT code", "known_error": "In our tests on 61 crystals, our DFT code and VASP agreed within 0.05 eV on a centre and 1 point on a share nine times in ten, but another choice of orbitals often changes a share by 10 to 60% of itself, and typically moves a centre by 0.1 eV, or by 0.3 for an early metal's d and 0.7 for a metal's p."}, "notes": ["Our DFT code projects the states on free atoms' orbitals, made orthogonal by Löwdin's method, and our own script averages over energy, so counts and shares are approximate.", "A shell's centre is the mean energy of the middle 80% of its filled states, over all its element's atoms, and its marks are the means around their 10% and 90% points. Its count includes its share of the bonds, so a formally empty shell has one too.", "Energies are from the Fermi level, and states are counted down to −12 eV, or −17 for Ti 3d, Ge 4s and Ge 4p. A shell may have gaps between its marks, so its centre is a mean and needn't be a level. Weight in a distant band can pull a mark far out, and the centre too.", "Densities of states are of both spins, and are converged to about 5%, except beside narrow peaks and in dips. Those at the Fermi level are averaged over about 0.1 eV, so beside a steep edge they take in its tail.", "The rest of the states lies in shells that aren't named, such as most elements' outer s, or in no orbital, as between the atoms. Most metals' empty p shells aren't projected on, so their neighbours' counts and shares take in part of that weight."], "structure": {"cell": {"a": 3.959, "c": 7.185}, "sites": [["Rh", "4d", 0, 0.5, 0.25], ["Ti", "2a", 0, 0, 0], ["Ge", "2b", 0, 0, 0.5]], "relaxed_in": "r²SCAN", "starting_structure": "a calculated one from the Open Quantum Materials Database"}, "values": {"filled_shells": {"Rh 4d": {"electrons_per_atom": 8.3, "centre_eV": -3.42, "lower_mark_eV": -5.5, "upper_mark_eV": -1.7}, "Ti 3d": {"electrons_per_atom": 2.8, "centre_eV": -2.97, "lower_mark_eV": -5.8, "upper_mark_eV": -0.8}, "Ge 4s": {"electrons_per_atom": 1.4, "centre_eV": -10.18, "lower_mark_eV": -11.1, "upper_mark_eV": -4.6}, "Ge 4p": {"electrons_per_atom": 3.0, "centre_eV": -4.64, "lower_mark_eV": -6.5, "upper_mark_eV": -1.4}}, "states_at_the_fermi_level_per_eV_per_atom": 0.28, "mean_states_per_eV_per_atom_in_ranges_from_the_fermi_level": {"−1.5 to 0 eV": 0.36, "−0.3 to 0 eV": 0.2, "0 to 0.3 eV": 0.64, "0 to 1.5 eV": 0.97}, "shares_at_the_fermi_level_percent": {"Ti 3d": 41, "Rh 4d": 40, "Ge 4p": 14, "the rest": 4}, "states_at_the_fermi_level_per_eV_per_atom_of_its_element": {"Rh 4d": 0.23, "Ti 3d": 0.46, "Ge 4s": 0.005, "Ge 4p": 0.16}}, "ground_state": {"method": "r²SCAN", "program": "our DFT code", "energy_above_hull_meV_per_atom": 0, "magnetic_order": "none"}, "notes_on_the_results": {"notes": ["Within 1.5 eV of the Fermi level the density of states, per eV and atom and averaged over about 0.1 eV, is highest (2.14) at +1.05 eV. It stays above half of that from +0.88 to +1.28 eV. Within 1.5 eV of the Fermi level it is lowest (0.19) at −0.15 eV."]}, "run_times": {"this_property": ["Our DFT code, r²SCAN single point with density of states (4 atoms, 10×10×10 k-mesh, 19×19×19 k-mesh for the density of states): 27 s on 4 vCPUs (AMD EPYC)."]}}